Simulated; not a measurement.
{"formula": "SrSbO2Cl", "space_group": "Cmcm", "property": "Bader charges", "method": {"name": "r²SCAN, with Bader's analysis of the density", "program": "our DFT code", "known_error": "In our tests on over 100 crystals, our DFT code's and VASP's mean charges of an element differed by 0.01 e in the median, and by about 0.3 e at most, in perchlorates, where our DFT code's match a calculation with all the electrons."}, "notes": ["A Bader charge is not an oxidation state: in a salt it's usually smaller, and in an alloy it also counts how the atoms share the space.", "Our own script averages the atoms' charges, and gives any maximum of the density on a bond between two like atoms of a non-metal or metalloid to those atoms.", "The values leave out spin–orbit coupling.", "The remaining notes are on the crystal's structure and ground state.", "The gap in r²SCAN is typically 20 to 30% too narrow, by our tests."], "structure": {"cell": {"a": 5.672, "b": 12.153, "c": 5.459}, "sites": [["Sr", "4c", 0, 0.1216, 0.25], ["Sb", "4c", 0, 0.4248, 0.25], ["O", "8e", 0.2753, 0, 0], ["Cl", "4c", 0, 0.7563, 0.25]], "relaxed_in": "r²SCAN", "starting_structure": "a calculated one, made by putting other elements into a structure from the Materials Project or the Crystallography Open Database and relaxing it with the learned potential PET-OMat"}, "values": {"mean_charges_e": {"Sr": 1.65, "Sb": 1.88, "O": -1.35, "Cl": -0.84}, "mean_basin_volumes_Å3": {"Sr": 17.5, "Sb": 18.8, "O": 14.1, "Cl": 29.5}}, "ground_state": {"method": "r²SCAN", "program": "our DFT code", "energy_above_hull_meV_per_atom": 0, "magnetic_order": "none"}, "run_times": {"this_property": ["Our DFT code, r²SCAN single point with Bader charges (10 atoms, 200 k-points): 22 s on 4 vCPUs (Intel Xeon)."]}}